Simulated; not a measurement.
{"material": "amorphous Mg₀.₈Nd₀.₂O₁.₁ on GaN", "family": "amorphous insulators on GaN and silicon carbide", "design": {"channel": "GaN", "host": "Mg", "guest": "Nd", "share": 0.2, "nitrogen": 0}, "what": "one cell of amorphous Mg₀.₈Nd₀.₂O₁.₁", "formula": "Mg48Nd12O66", "method": "Quenched from the melt with the learned potential PET-MAD, which also gave the vibrations, and relaxed with its cell in r²SCAN (our DFT code). The gap with vibrations is from one snapshot, so its difference from the gap at rest is noisy. A gap is at Γ. It passes over one filled level for every 20 anions, and up to as many empty ones that are spread over fewer than ten atoms. The optical permittivity is from r²SCAN in VASP.", "check_against_measurements": {"summary": "Barriers for holes were compared with 18 photoemission values from three groups, mostly of simple oxides on GaN. A change of insulator within one group's values was 0.63 eV off, against 1.03 eV for predicting no change, but among the metal oxides alone it was hardly better than predicting no change. Barriers for electrons failed the same check (1.6 eV off, no better than no change), and oxynitrides, the interface's own dipole and the other properties are unchecked.", "properties": {"barrier for holes": {"bar": "missed, with an error in a change of 0.63 eV, where 0.5 was allowed and predicting no change gives 1.03", "least_change_taken_as_resolved": "0.65 eV"}}, "failed": {"barrier for electrons": "an error in a change of 1.63 eV, against a bar of 0.50 and 1.60 for predicting no change"}}, "known_limit": "Against 12 measured cases on GaN and SiC, ten of this method's conduction edges were within about 0.8 eV, as often high as low. MgO's was about 3 eV too low, and that of an oxide of Al and Ti 1.5 eV too high. So a change in the barrier for electrons between insulators was no better than predicting none. Where our DFT code holds a lanthanide's 4f shell in the core, it uses pslibrary's PAW files with an added f projector. That projector was set by agreement with VASP, so a repeat in VASP isn't wholly independent.", "caveats": ["The learned potential treated Nd as La. DFT has Nd with its 4f shell in the core, so the edges leave out any 4f levels.", "By our own rule, a cell is partly crystallised if its cations' strongest Bragg peak is over half a perfect crystal's. Glassy ones have 0.15 to 0.4 of it, and some lie between.", "The hybrid's gaps of these glasses can miss those of real films by about 2 eV either way. Silica's is 9.9 eV against a measured 8.9 (Afanas'ev and Stesmans, 2000), and MgO's barriers on GaN are 2.3 eV for holes and 0.1 for electrons, against a measured 1.2 and 2.8 (Supardan and colleagues, 2019)."], "quench_ps": 13.8, "partly_crystallised": false, "density_g_cm3": 4.089, "optical_permittivity_zz": 3.251, "gap_ev": {"r2scan": 3.635, "hse06": 4.567, "dielectric_dependent_pbe0": 5.823, "dielectric_dependent_pbe0_with_vibrations": 5.379}, "cations": {"Mg": {"anions_around": 4.5, "median_bond_angstrom": 2.016}, "Nd": {"anions_around": 6.333, "median_bond_angstrom": 2.437}}, "largest_force_left_ev_angstrom": 0.016, "structure_from_learned_potential": {"lattice_angstrom": [[11.758, 0.0, 0.0], [0.0, 11.758, 0.0], [0.0, 0.0, 11.758]], "sites_fractional": [["Nd", 0.5287, 0.3715, 0.2157], ["O", 0.9767, 0.024, 0.8661], ["O", 0.0128, 0.6123, 0.5967], ["O", 0.9292, 0.6268, 0.0949], ["O", 0.0062, 0.4415, 0.8645], ["O", 0.0808, 0.0675, 0.3469], ["O", 0.0704, 0.8783, 0.7292], ["Mg", 0.1136, 0.0424, 0.7758], ["O", 0.7091, 0.4183, 0.4875], ["Nd", 0.5884, 0.5186, 0.727], ["O", 0.7279, 0.613, 0.9516], ["O", 0.5851, 0.1556, 0.8942], ["O", 0.4611, 0.6665, 0.7594], ["O", 0.7899, 0.6443, 0.5179], ["Mg", 0.7412, 0.7786, 0.591], ["O", 0.5009, 0.6859, 0.0114], ["Mg", 0.0483, 0.8323, 0.8905], ["Mg", 0.966, 0.2279, 0.6418], ["Mg", 0.8294, 0.1102, 0.8444], ["Mg", 0.1335, 0.7544, 0.0874], ["O", 0.6732, 0.1422, 0.5765], ["Mg", 0.5906, 0.1639, 0.7276], ["Mg", 0.8514, 0.3873, 0.8426], ["Mg", 0.7925, 0.5127, 0.0929], ["Mg", 0.0365, 0.954, 0.5702], ["Mg", 0.9201, 0.11, 0.3856], ["Mg", 0.3846, 0.3666, 0.9369], ["Nd", 0.5215, 0.0748, 0.4804], ["O", 0.5514, 0.8962, 0.9186], ["Mg", 0.0886, 0.39, 0.4466], ["Mg", 0.5345, 0.6711, 0.1853], ["Mg", 0.8686, 0.5122, 0.5829], ["Nd", 0.3188, 0.6508, 0.8923], ["O", 0.4103, 0.0319, 0.0557], ["Mg", 0.2501, 0.9756, 0.0088], ["Mg", 0.4206, 0.9993, 0.2343], ["Mg", 0.2347, 0.0612, 0.4168], ["O", 0.2322, 0.6512, 0.7074], ["O", 0.1916, 0.0343, 0.5968], ["O", 0.5386, 0.4178, 0.9144], ["Mg", 0.3119, 0.2763, 0.3651], ["O", 0.1489, 0.3131, 0.307], ["Mg", 0.6752, 0.1663, 0.29], ["O", 0.3803, 0.8409, 0.6088], ["Mg", 0.4226, 0.084, 0.8834], ["O", 0.8939, 0.7753, 0.8734], ["Mg", 0.78, 0.0131, 0.5871], ["O", 0.5851, 0.0278, 0.2885], ["O", 0.449, 0.0672, 0.7066], ["O", 0.3132, 0.1453, 0.2556], ["Mg", 0.0154, 0.3697, 0.2054], ["Mg", 0.8728, 0.7735, 0.0408], ["O", 0.1067, 0.4455, 0.0859], ["Mg", 0.9493, 0.5969, 0.2584], ["Mg", 0.3303, 0.1798, 0.0895], ["O", 0.3616, 0.349, 0.1048], ["O", 0.3106, 0.9232, 0.3468], ["O", 0.7484, 0.9928, 0.7546], ["Nd", 0.5525, 0.867, 0.7243], ["Mg", 0.6487, 0.7618, 0.9594], ["O", 0.8289, 0.2506, 0.7452], ["Nd", 0.6452, 0.0269, 0.0488], ["Mg", 0.1085, 0.7414, 0.6486], ["Mg", 0.3747, 0.6665, 0.6147], ["O", 0.7935, 0.498, 0.7316], ["O", 0.5876, 0.6701, 0.3449], ["O", 0.3218, 0.2189, 0.907], ["Nd", 0.0198, 0.8863, 0.2815], ["Mg", 0.8872, 0.8977, 0.7618], ["Mg", 0.9323, 0.7289, 0.4958], ["Nd", 0.1233, 0.2902, 0.9503], ["O", 0.1029, 0.8099, 0.4867], ["O", 0.4851, 0.8399, 0.1979], ["O", 0.6874, 0.7283, 0.7376], ["Nd", 0.2868, 0.2255, 0.6661], ["Mg", 0.3235, 0.7804, 0.2346], ["O", 0.1587, 0.7219, 0.245], ["O", 0.3443, 0.1719, 0.4878], ["Mg", 0.811, 0.6461, 0.8135], ["O", 0.0756, 0.5249, 0.3478], ["Mg", 0.2817, 0.8322, 0.4777], ["O", 0.2635, 0.9887, 0.8448], ["O", 0.1229, 0.6857, 0.9387], ["Mg", 0.4326, 0.5922, 0.3913], ["Nd", 0.2434, 0.492, 0.217], ["O", 0.79, 0.3661, 0.9968], ["O", 0.7271, 0.837, 0.0923], ["Mg", 0.1342, 0.1641, 0.2206], ["O", 0.3981, 0.4203, 0.3651], ["Mg", 0.5867, 0.5473, 0.9967], ["O", 0.5096, 0.5493, 0.542], ["O", 0.6288, 0.5245, 0.1515], ["Mg", 0.5287, 0.3747, 0.4944], ["O", 0.5625, 0.252, 0.3785], ["O", 0.9982, 0.2275, 0.119], ["Mg", 0.146, 0.6617, 0.4041], ["Nd", 0.6929, 0.8492, 0.3112], ["O", 0.9391, 0.3612, 0.5258], ["O", 0.3016, 0.6687, 0.4591], ["O", 0.8198, 0.1057, 0.0145], ["O", 0.8481, 0.9735, 0.3204], ["O", 0.8704, 0.4481, 0.2402], ["O", 0.9075, 0.7381, 0.3316], ["O", 0.1018, 0.2167, 0.7501], ["Mg", 0.6412, 0.2926, 0.9696], ["Mg", 0.0314, 0.554, 0.9853], ["O", 0.8281, 0.2217, 0.3048], ["Mg", 0.7283, 0.2978, 0.6085], ["Mg", 0.8281, 0.2445, 0.1177], ["O", 0.9317, 0.0901, 0.5536], ["Mg", 0.8278, 0.3667, 0.3809], ["O", 0.0191, 0.8797, 0.0664], ["O", 0.5578, 0.3225, 0.6576], ["O", 0.3839, 0.6198, 0.2286], ["Mg", 0.6599, 0.5758, 0.4539], ["O", 0.2652, 0.4561, 0.8636], ["O", 0.6495, 0.9021, 0.5267], ["Nd", 0.128, 0.4849, 0.7095], ["O", 0.8838, 0.8614, 0.5924], ["Mg", 0.4458, 0.848, 0.0389], ["Mg", 0.309, 0.9606, 0.6901], ["O", 0.201, 0.3692, 0.5673], ["O", 0.2829, 0.8201, 0.0591], ["Mg", 0.9856, 0.0572, 0.032], ["O", 0.6455, 0.2271, 0.1326], ["O", 0.1653, 0.1045, 0.0631]]}, "structure_after_r2scan": {"lattice_angstrom": [[11.647, 0.118, -0.201], [0.118, 11.847, -0.013], [-0.201, -0.013, 11.64]], "sites_fractional": [["Nd", 0.5497, 0.3618, 0.2269], ["O", 0.9679, 0.046, 0.8569], ["O", 0.0033, 0.6145, 0.6228], ["O", 0.9274, 0.6174, 0.094], ["O", 0.0041, 0.4356, 0.8623], ["O", 0.0763, 0.0582, 0.3336], ["O", 0.0655, 0.8806, 0.7395], ["Mg", 0.1058, 0.0475, 0.7666], ["O", 0.6868, 0.402, 0.4512], ["Nd", 0.5874, 0.5133, 0.7274], ["O", 0.7238, 0.6171, 0.9542], ["O", 0.6063, 0.1503, 0.8864], ["O", 0.4661, 0.6582, 0.7693], ["O", 0.7922, 0.6319, 0.5036], ["Mg", 0.7377, 0.7674, 0.5773], ["O", 0.4934, 0.6862, 0.0181], ["Mg", 0.0439, 0.8224, 0.8963], ["Mg", 0.9602, 0.2288, 0.6457], ["Mg", 0.8082, 0.1113, 0.8498], ["Mg", 0.1569, 0.7748, 0.0902], ["O", 0.6828, 0.1375, 0.5295], ["Mg", 0.6175, 0.1495, 0.7147], ["Mg", 0.8468, 0.3829, 0.8408], ["Mg", 0.7926, 0.508, 0.0916], ["Mg", 0.0324, 0.9429, 0.5668], ["Mg", 0.9262, 0.1124, 0.3918], ["Mg", 0.3866, 0.3785, 0.9456], ["Nd", 0.4991, 0.0552, 0.4847], ["O", 0.5588, 0.8952, 0.9266], ["Mg", 0.1017, 0.3974, 0.4479], ["Mg", 0.5161, 0.6613, 0.1871], ["Mg", 0.8737, 0.5145, 0.5935], ["Nd", 0.3173, 0.6588, 0.8918], ["O", 0.4184, 0.0377, 0.0491], ["Mg", 0.2588, 0.9954, 0.9817], ["Mg", 0.4193, 0.0017, 0.2344], ["Mg", 0.2269, 0.0629, 0.4184], ["O", 0.235, 0.6556, 0.706], ["O", 0.1953, 0.9998, 0.5772], ["O", 0.5387, 0.4204, 0.907], ["Mg", 0.3425, 0.2587, 0.359], ["O", 0.15, 0.3087, 0.3089], ["Mg", 0.6807, 0.1473, 0.3484], ["O", 0.3911, 0.843, 0.6286], ["Mg", 0.4397, 0.0991, 0.8757], ["O", 0.883, 0.7838, 0.8738], ["Mg", 0.7828, 0.0006, 0.5529], ["O", 0.5859, 0.0229, 0.2841], ["O", 0.4651, 0.0686, 0.6962], ["O", 0.3094, 0.136, 0.2494], ["Mg", 0.0165, 0.3583, 0.1978], ["Mg", 0.8725, 0.767, 0.0427], ["O", 0.112, 0.4289, 0.0848], ["Mg", 0.953, 0.5903, 0.2589], ["Mg", 0.3401, 0.1837, 0.0875], ["O", 0.3795, 0.347, 0.1151], ["O", 0.3456, 0.9403, 0.3819], ["O", 0.7362, 0.0014, 0.7346], ["Nd", 0.5658, 0.8654, 0.7307], ["Mg", 0.6444, 0.7612, 0.9836], ["O", 0.8143, 0.2482, 0.7373], ["Nd", 0.642, 0.0293, 0.065], ["Mg", 0.1023, 0.7422, 0.6582], ["Mg", 0.3809, 0.6737, 0.6191], ["O", 0.7878, 0.4977, 0.7326], ["O", 0.5739, 0.6699, 0.347], ["O", 0.3344, 0.2327, 0.9043], ["Nd", 0.9923, 0.89, 0.2693], ["Mg", 0.882, 0.9067, 0.7575], ["Mg", 0.9359, 0.721, 0.4941], ["Nd", 0.125, 0.2857, 0.9432], ["O", 0.0962, 0.8, 0.4949], ["O", 0.4729, 0.8395, 0.2013], ["O", 0.685, 0.717, 0.7189], ["Nd", 0.2923, 0.2345, 0.676], ["Mg", 0.3419, 0.7857, 0.2927], ["O", 0.1695, 0.783, 0.2541], ["O", 0.3295, 0.1719, 0.4983], ["Mg", 0.8055, 0.6492, 0.8145], ["O", 0.0979, 0.5375, 0.3459], ["Mg", 0.2703, 0.8538, 0.5043], ["O", 0.2685, 0.033, 0.824], ["O", 0.1198, 0.6804, 0.9517], ["Mg", 0.4255, 0.5879, 0.3953], ["Nd", 0.2521, 0.4703, 0.2191], ["O", 0.7891, 0.3612, 0.9966], ["O", 0.732, 0.8375, 0.112], ["Mg", 0.1365, 0.1588, 0.2137], ["O", 0.3974, 0.4197, 0.3635], ["Mg", 0.5828, 0.5484, 0.9949], ["O", 0.5075, 0.5445, 0.5436], ["O", 0.6259, 0.5207, 0.1532], ["Mg", 0.5161, 0.3693, 0.4936], ["O", 0.5239, 0.2312, 0.3782], ["O", 0.994, 0.2178, 0.1151], ["Mg", 0.157, 0.6832, 0.3887], ["Nd", 0.6732, 0.8461, 0.3142], ["O", 0.939, 0.3668, 0.5246], ["O", 0.3146, 0.6989, 0.4522], ["O", 0.8152, 0.0927, 0.024], ["O", 0.8294, 0.9778, 0.3616], ["O", 0.879, 0.4436, 0.2408], ["O", 0.9137, 0.7325, 0.328], ["O", 0.1066, 0.222, 0.7429], ["Mg", 0.6384, 0.2922, 0.9646], ["Mg", 0.0371, 0.5462, 0.9904], ["O", 0.8233, 0.2197, 0.3079], ["Mg", 0.7216, 0.2925, 0.5872], ["Mg", 0.8209, 0.2339, 0.1233], ["O", 0.9435, 0.0876, 0.5605], ["Mg", 0.8329, 0.3675, 0.3777], ["O", 0.015, 0.8824, 0.0656], ["O", 0.5638, 0.3148, 0.6509], ["O", 0.3611, 0.6241, 0.2313], ["Mg", 0.6545, 0.5665, 0.4477], ["O", 0.2617, 0.4676, 0.8786], ["O", 0.6378, 0.8923, 0.5186], ["Nd", 0.1316, 0.4913, 0.7205], ["O", 0.8792, 0.8544, 0.5892], ["Mg", 0.4399, 0.8517, 0.0376], ["Mg", 0.3214, 0.9734, 0.6879], ["O", 0.2085, 0.3839, 0.5825], ["O", 0.2782, 0.8359, 0.9998], ["Mg", 0.9836, 0.0601, 0.0252], ["O", 0.6382, 0.2265, 0.1254], ["O", 0.1722, 0.115, 0.049]]}, "run_times": ["r²SCAN and HSE06 on the channel's crystal in our DFT code (4 atoms): 11 s on 16 vCPUs (Intel Xeon).", "melt, quench and vibrations of the glass with PET-MAD, 6 runs (126 atoms): 2,586 to 3,061 s each on 4 vCPUs (AMD EPYC).", "r²SCAN relaxation of the glass in our DFT code, 6 runs (126 atoms): 118 to 537 s each on 16 vCPUs (AMD EPYC, Intel Xeon).", "levels of the glass in our DFT code, once with HSE06 and twice with dielectric-dependent PBE0, 6 runs (126 atoms): 333 to 636 s each on 16 vCPUs (AMD EPYC, Intel Xeon).", "melt and quench of the insulator on the channel with PET-MAD, 10 runs (303 atoms): 688 to 2,067 s each on 16 vCPUs (AMD EPYC, Intel Xeon).", "r²SCAN relaxation of the stack in our DFT code, 10 runs (393 atoms): 474 to 1,076 s each on 16 vCPUs (AMD EPYC, Intel Xeon)."]}